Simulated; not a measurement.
{"formula": "In3Te2Se2", "space_group": "C2/m", "property": "plasma frequency and Fermi velocity", "method": {"name": "r²SCAN+rVV10", "program": "The DFT code and BoltzTraP2 26.3.1", "known_error": "In our tests on 28 metals, its plasma frequencies missed the measured ones by 13% in the median and were mostly too high, most of all in the magnets Fe and FeSn, at 1.7 and 2.6 times the measured."}, "notes": ["BoltzTraP2 interpolated the bands from 282 irreducible k-points. The sums over the Fermi surface are at 300 K, without spin–orbit coupling. The plasma frequency is Drude's, unscreened. All electrons are taken to have one mean free path λ, which isn't calculated. Correlations that make electrons heavier are left out."], "values": {"plasma_frequency_eV": 3.48, "rms_fermi_velocity_1e5_m_per_s": 7.95, "resistivity_times_mean_free_path_1e-16_ohm_m2": 33.4, "lowest_plasma_frequency_eV": 2.54, "highest_plasma_frequency_eV": 3.94, "resistivity_times_mean_free_path_along_best_axis_1e-16_ohm_m2": 26.2, "resistivity_times_mean_free_path_along_worst_axis_1e-16_ohm_m2": 60.0}, "structure": {"cell": {"a": 13.467, "b": 4.095, "c": 7.117, "beta": 97.86}, "sites": [["In", "2a", 0, 0, 0], ["In", "4i", 0.2607, 0, 0.758], ["Te", "4i", 0.1176, 0, 0.386], ["Se", "4i", 0.3695, 0, 0.1149]], "relaxed_in": "r²SCAN+rVV10", "starting_structure": "a calculated one from the Alexandria database"}, "ground_state": {"method": "r²SCAN+rVV10", "program": "dft", "energy_above_hull_meV_per_atom": 34, "magnetic_order": "none"}, "notes_on_the_results": {"notes": ["The plasma frequency is 3.94 eV at 3° from c, 3.78 along b and 2.54 at 3° from the normal to the bc plane, with a root mean square of 3.48. On their own k-mesh, these sums have 0.20 states per eV and atom at the Fermi level.", "The resistivity times λ is 26.2 × 10⁻¹⁶ Ω m² at 3° from c, 28.5 along b and 60.0 at 3° from the normal to the bc plane, with a harmonic mean of 33.4."]}, "run_times": {"this_property": ["r²SCAN+rVV10 single point with band energies, 3 runs (7 atoms, 240 k-points): from 12 s (bands at 121 k-points) to 13 s (bands at 320 k-points) on 16 vCPUs (AMD EPYC), summing to 37 s.", "BoltzTraP2, band interpolation and Boltzmann transport, 2 runs (7 atoms, 3 bands): 4 s (121 irreducible k-points) and 4 s (282 irreducible k-points) on 4 vCPUs (Intel Xeon).", "Together these used 10 vCPU-minutes."]}}